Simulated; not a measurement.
{"property": "how strain changes a point defect's energies", "host": "θ-phase CuAl2", "formula": "CuAl2", "defect": "Cu on a site of Al", "symbol": "Cu_Al", "method": "Plane-wave PAW DFT, in a supercell of 96 sites with 6×6×6 k-points, Methfessel–Paxton smearing of 0.2 eV and the defect's own symmetry, at 0 K and without vibrations, dispersion or spin–orbit coupling. It started on that site and was rattled and relaxed, and no other site was searched. PBEsol relaxed the atoms to 0.005 eV/Å without strain, and to 0.01 at each strain of the series. r²SCAN and RPBE each moved the atoms again, without strain. Each method has its own lattice and elastic constants, and its cutoff's middle is 390 eV in PBEsol, 450 eV in r²SCAN and 390 eV in RPBE. Each relaxed cell was searched for lower electronic states of that symmetry. A strained one starts from the unstrained structure and magnetic order, so another form may come lower under strain. Dipoles come from the stress less the perfect supercell's, averaged over the defect's own symmetry.", "known_error": "On about 4×4×4 k-points the main method (PBEsol, or RPBE in Fe, Co and Ni) missed 63 measured volumes of solutes and vacancies in elemental metals by just over 25% of their mean size on average, with every clear sign right, which narrowly fails a mark that was set beforehand. It was worst in iron and for both vacancies that were checked, whose contractions came out about twice the measured ones. No compound was checked. The series' departures from straight lines depend on the k-mesh, and are unsure.", "definitions": "Strain and stress are positive in tension. The conventional cell's a lies along x and its b in the plane of x and y, and tensors are listed as xx, yy, zz, yz, xz and xy. The elastic dipole is minus the formation energy's slope in the strain, with the atoms' chemical potentials fixed. The relaxation volume is that energy's slope in the pressure, where 1 Å³ is 6.24 meV/GPa. It's the crystal's change of volume at a fixed number of sites. An atom's listed neighbours are only its nearest, and may leave out bonds that are over about a tenth longer. Under biaxial strain the crystal is a film on the named plane with a free face, and under uniaxial stress a bar along the named direction with free sides, both by linear elasticity.", "notes": ["In this host the slopes under biaxial strain or uniaxial stress may depend on the k-mesh. In three of eight repeats on a finer k-mesh in non-cubic metals, a single defect's slope under biaxial strain or uniaxial stress moved by 12 to 17%, while its volume held."], "host_crystal": {"space_group": "I4/mcm", "a_b_c_Å": {"PBEsol": [5.999, 5.999, 4.818], "r²SCAN": [6.001, 6.001, 4.8], "RPBE": [6.107, 6.107, 4.913]}, "volume_per_atom_Å3": {"PBEsol": 14.45, "r²SCAN": 14.4, "RPBE": 15.27}, "bulk_modulus_GPa": {"PBEsol": 109, "r²SCAN": 114, "RPBE": 94}, "elastic_constants_in_PBEsol_GPa": {"C11": 186, "C12": 78, "C13": 65, "C33": 194, "C44": 33, "C66": 54}}, "structure_in_PBEsol": {"point_group_within_0.04_Å": "mm2", "in_words": "One Cu has 4 Cu at 2.57 Å and 3 Al at 2.62 to 2.72 Å, and lies on a site of Al, which in the perfect crystal has 5 neighbours at a mean 2.59 Å.", "nearest_atoms_Å": ["Cu 0.00 0.00 0.00", "Cu -1.02 2.03 1.20", "Cu -1.02 2.03 -1.20", "Cu 2.03 -1.02 -1.20", "Cu 2.03 -1.02 1.20", "Al -1.85 -1.85 0.00", "Al 1.00 1.00 2.32", "Al 1.00 1.00 -2.32"]}, "Bader_charges_and_volumes_in_PBEsol": "Cu -0.39 e and 15.4 Å³; the perfect host's Al +0.90 e and 11.9 Å³; the perfect host's Cu -1.81 e and 19.5 Å³", "elastic_dipole_eV": {"PBEsol": [-2.0, -2.0, -5.1, 0.0, 0.0, -1.2], "r²SCAN": [-1.8, -1.8, -5.5, 0.0, 0.0, -1.2], "RPBE": [-1.2, -1.2, -4.0, 0.0, 0.0, -1.0]}, "relaxation_volume_Å3": {"PBEsol": -4.6, "r²SCAN": -4.3, "RPBE": -3.8}, "slopes_of_the_formation_energy": {"meV_per_%_of_biaxial_strain": {"(0 0 1)": {"PBEsol": 7, "r²SCAN": -2, "RPBE": -1}}, "meV_per_%_of_strain_under_uniaxial_stress": {"[1 0 0]": {"PBEsol": 2, "r²SCAN": -1, "RPBE": 0}}}, "agreement_of_the_methods": "Each of the defect's volumes and slopes has 3 methods. Of the 1 that aren't close to zero, they agree on every sign, and their range is a median 18% of the largest size.", "series_in_PBEsol": {"hydrostatic_pressure": {"volume_change_%": [-1.5, 0.0, 1.5], "pressure_GPa": [1.69, 0.0, -1.58], "defect": {"change_in_formation_energy_meV": [-48, 0, 45], "mean_distance_from_Cu_to_its_4_nearest_Cu_Å": [2.559, 2.572, 2.584]}}, "biaxial_strain_on_(0 0 1)": {"strain_%": [-2.0, -1.0, 0.0, 1.0, 2.0], "stress_GPa": [-4.53, -2.26, 0.0, 2.13, 4.16], "volume_change_per_unit_strain": 1.33, "defect": {"change_in_formation_energy_meV": [-36, -12, 0, 0, -14], "mean_distance_from_Cu_to_its_4_nearest_Cu_Å": [2.519, 2.545, 2.572, 2.602, 2.633]}}, "uniaxial_stress_along_[1 0 0]": {"strain_%": [-1.0, 0.0, 1.0], "stress_GPa": [-1.43, 0.0, 1.45], "volume_change_per_unit_strain": 0.44, "defect": {"change_in_formation_energy_meV": [-4, 0, -1], "mean_distance_from_Cu_to_its_4_nearest_Cu_Å": [2.565, 2.572, 2.582]}}}, "run_times": ["PBEsol relaxation, in the DFT code (96 atoms): 11 s on 32 vCPUs (AMD EPYC).", "PBEsol relaxation and search for lower states of the perfect supercell, in the DFT code (96 atoms): 37 s on 32 vCPUs (AMD EPYC).", "PBEsol relaxation and search for lower states, in the DFT code (96 atoms): 143 s on 32 vCPUs (AMD EPYC).", "PBEsol relaxations and searches for lower states under strain of the perfect supercell, in the DFT code, 3 runs (96 atoms): 70 to 139 s each on 32 vCPUs (AMD EPYC).", "PBEsol relaxations and searches for lower states under strain, in the DFT code, 3 runs (96 atoms): 265 to 528 s each on 32 vCPUs (AMD EPYC).", "r²SCAN relaxation and search for lower states of the perfect supercell, in the DFT code (96 atoms): 51 s on 32 vCPUs (AMD EPYC).", "r²SCAN relaxation and search for lower states, in the DFT code (96 atoms): 244 s on 32 vCPUs (AMD EPYC).", "RPBE relaxation and search for lower states of the perfect supercell, in the DFT code (96 atoms): 33 s on 32 vCPUs (AMD EPYC).", "RPBE relaxation and search for lower states, in the DFT code (96 atoms): 196 s on 32 vCPUs (AMD EPYC)."]}